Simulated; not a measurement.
{"formula": "Li2PbThSe4", "space_group": "P2/m", "property": "spin–orbit splittings at the band edges", "method": {"name": "r²SCAN with spin–orbit coupling", "program": "dft", "known_error": "In our tests on 11 semiconductors with no atom heavier than tellurium, r²SCAN's split-off energies were typically 5% under the measured ones (in Carrier and Wei, arXiv:cond-mat/0403409), while its gaps are usually too narrow, and its spin splittings have had only one test against measurement (Sakano et al., arXiv:1205.3005)."}, "notes": ["The bands, and so the gap, were made self-consistent with spin–orbit coupling, with no atom moved.", "The crystal has an inversion, which with time reversal keeps every level twofold, so no band's spins are split.", "Coordinates of k are in the reciprocal axes of the conventional cell."], "caution": "The crystal's structure or ground state is in some doubt; see the notes after the results.", "values": {"r²SCAN_gap_without_the_coupling_eV": 1.52, "r²SCAN_gap_with_the_coupling_eV": 1.5, "valence_top_at": "near k = (0.06, 0.11, 0.46)", "conduction_bottom_at": "Γ", "valence_spin_splitting_meV": 0, "valence_spin_splitting_coefficient_α_eV_Å": 0, "conduction_spin_splitting_meV": 0, "conduction_spin_splitting_coefficient_α_eV_Å": 0}, "structure": {"cell": {"a": 6.873, "b": 4.225, "c": 7.35, "beta": 110.06}, "sites": [["Li", "1a", 0, 0, 0], ["Li", "1f", 0, 0.5, 0.5], ["Pb", "1e", 0.5, 0.5, 0], ["Th", "1g", 0.5, 0, 0.5], ["Se", "2m", 0.2367, 0, 0.731], ["Se", "2n", 0.2395, 0.5, 0.2582]], "relaxed_in": "r²SCAN+rVV10", "starting_structure": "a calculated one from the Alexandria database"}, "ground_state": {"method": "r²SCAN+rVV10", "program": "dft", "energy_above_hull_meV_per_atom": 39, "magnetic_order": "none"}, "notes_on_the_results": {"notes": ["Without the coupling, neither edge is a threefold level that lies clear of the other bands, so no split-off energy is given.", "The remaining notes are on the crystal's structure and ground state.", "Spin–orbit coupling narrows the gap in r²SCAN+rVV10 little, if at all. In our tests on such compounds of Pb, Bi or Po, that gap was typically 20 to 30% narrower than HSE06's, which may itself be too wide."]}, "run_times": {"this_property": ["r²SCAN single point, 2 runs (8 atoms): 11 s (48 k-points) and 23 s (200 k-points) on 4 vCPUs (Intel Xeon).", "r²SCAN single point with band energies, 3 runs (8 atoms, 48 k-points): from 14 s (bands at 26 k-points) to 25 s (bands at 115 k-points) on 4 vCPUs (Intel Xeon), summing to 59 s.", "r²SCAN+SOC single point with band energies (8 atoms, 48 k-points, with a search for the band edges over many further k-points): 5 s on 16 vCPUs (AMD EPYC).", "Together these used 7.5 vCPU-minutes."]}}